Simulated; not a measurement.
{"property": "hyperfine couplings of a paramagnetic defect, as ESR and ENDOR would see them", "host": "zinc-blende GaAs", "formula": "GaAs", "defect": "Sn on a site of Ga next to a vacancy of Ga", "symbol": "Sn_Ga–v_Ga", "charge": 0, "spin_S": "1", "method": "Every coupling is calculated by DFT, and not measured, in the plane-wave PAW program VASP 6.6.1 (a patched build), with the tensors as in Szász, Hornos, Marsman and Gali (Phys. Rev. B 88, 075202). Each is under its method's name: the screened hybrid HSE06; DD-PBE0, an unscreened hybrid with a share of 1/ε∞ = 0.086 of exact exchange (with ε∞ from r²SCAN in our DFT code); the meta-GGA r²SCAN; or the GGA PBEsol. With less exact exchange a trapped carrier tends to spread further. The cell has 216 sites, on r²SCAN's lattice from our DFT code, with one mean-value k-point, a cutoff of 400 eV and the PAW files As_GW, Ga_GW and Sn_d_GW. The starting structure and the spin came from an earlier search over sites, shapes and spins, in r²SCAN and HSE06 in our DFT code. HSE06 relaxed it at that spin, aiming at forces under 0.05 eV/Å. Each method was then made self-consistent at that one structure and spin, from HSE06's orbitals. To show the one k-point's error, which is probably smaller in the hybrids, PBEsol was also run on a 2×2×2 Monkhorst–Pack mesh. It leaves out the frozen core's polarisation at As, Ga and Sn. No quadrupole coupling is given for Ga, as the field gradient there depends too much on the PAW file or on spin–orbit coupling. No zero-field splitting is given, since this method can't give one for spins on heavier atoms or on separate anions. The calculation is scalar-relativistic, with no spin–orbit coupling, and so has no g shift and no orbital term. It has no vibrations either. Nuclear spins, moments and abundances are from EasySpin's table, after Stone (IAEA INDC(NDS)-0658 and 0650).", "lab_check": "For nuclei other than transition-metal guests' own, the method passed its check against 73 measured couplings of 45 centres: HSE06's median error in a coupling's size was 7%, with 65 within 30%. DD-PBE0's was 7%, r²SCAN's 10% and PBEsol's 19%. HSE06's median error in 16 measured quadrupole couplings' sizes was 8%, and 58 of 71 centres had the point group of their source's model. Signs weren't checked, and many of the measured values were read from abstracts or from others' tables. Another 8 measured centres have no finished calculation.", "known_error": "In tests in HSE06 on a few centres, the largest coupling of the atom with the most spin changed by up to 7% in a cell twice as large (5 centres, in SiC, AlN, Si₃N₄ and HfO₂), by up to 3% with a higher cutoff and finer grids (9 centres), and by under 1% when relaxed further (10). In the first two of those tests, weaker couplings changed by up to 11% and 6%. All of those were at the Γ point. For five more centres in smaller cells of InGaZnO₄, In₂O₃ and ZnO, three of them at a mean-value point, the higher cutoff and finer grids changed none by over 4%. In narrower gaps the spin reaches further, and the errors are larger: for Se⁺ in Si, in PBEsol, 512 sites on a mesh changed the nearest Si's coupling by about 20%, and a weaker one by over a factor of two. Each PAW file was tested on a few small radicals or free ions, against all-electron X2C in PySCF in the same functional, with the coupling's operator by our own code. Each isotope below has VASP's error in a for the worst test with s-like spin, and for the worst with pure p or d spin, whose a comes from polarisation alone, where there was such a test. Those errors are percentages of the all-electron HSE06 value, and a positive one lies on the side away from zero. With p or d spin, much of r²SCAN's and PBEsol's difference from HSE06 in a is this error in the core's treatment, so b and the atoms' spins compare the functionals more fairly. The field gradients weren't tested in that way. Quadrupole couplings of B, Zn, Ga, Ge and In may be somewhat off. Searching 61 defects again, with three times the random moves, found a lower state at 7 of their 183 stable charges (4%).", "definitions": "Couplings are for H = S·A·I, with the state's whole spin S, and include the sign of the isotope's magnetic moment. The isotropic part a is the contact term. The axial part b is half of the dipolar principal value of largest size, so an axial tensor has a + 2b along its axis and a − b across it. At g = 2, 28.0 MHz splits a line by 1 mT. Vzz is the electric field gradient's principal value of largest size, and η is |Vxx − Vyy|/|Vzz|. In the methods other than HSE06, b and Vzz are from the principal values whose axes lie nearest to HSE06's. An atom's spin is the net spin, in electrons, of all the space that is nearer to it than to any other atom, so a vacancy's is shared among its neighbours. The parts by angular momentum are those within its PAW sphere, which misses much of a diffuse orbital and can take in some of a neighbour's. Places are in Å from the defect's middle. They and the axes are in the Cartesian frame of the primitive cell below. A small v is a vacancy.", "notes": ["In HSE06 14% of the net spin lies on the half of the cell's atoms that are furthest from the defect and from its main spins, so its couplings probably depend on the cell's size.", "In PBEsol on the mesh a level is partly filled, or a filled one lies above an empty one, so there the state isn't a gapped ground state at this spin."], "structure_in_HSE06": {"in_words": "One Sn lies on a 4-fold site of Ga, with 4 As at 2.58 to 2.61 Å. A 4-fold site of Ga is empty, 3.91 Å from the Sn.", "atoms_as_element_x_y_z_spin": ["Sn -1.38 1.38 -0.05 0.01", "As 0.23 -0.23 -1.26 0.02", "As 2.71 -0.11 1.36 0.34", "As 0.11 -2.71 1.37 0.34", "As 2.72 -2.73 -1.27 0.41", "As -2.94 2.94 -1.44 0.00", "As 0.03 2.91 1.52 0.00", "As -2.91 -0.03 1.52 0.00"]}, "spin_on_all_atoms_by_element": {"HSE06": {"As": 1.74, "Ga": 0.26, "Sn": 0.01}, "DD-PBE0": {"As": 1.7, "Ga": 0.3, "Sn": 0.01}, "r²SCAN": {"As": 1.73, "Ga": 0.26, "Sn": 0.01}, "PBEsol": {"As": 1.66, "Ga": 0.34, "Sn": 0.01}, "PBEsol on the mesh": {"As": 1.65, "Ga": 0.35, "Sn": 0.01}}, "isotopes": {"¹¹⁹Sn": {"I": "1/2", "γ/2π_MHz/T": -15.966, "natural_abundance_percent": 8.59, "tests_on_radicals": {"with s-like spin": {"all_electron_a_in_HSE06_MHz": -4108, "VASP's_error_percent": {"HSE06": -2, "r²SCAN": -3, "PBEsol": 4}}, "with pure p spin": {"all_electron_a_in_HSE06_MHz": -1134, "VASP's_error_percent": {"HSE06": -9, "r²SCAN": -22, "PBEsol": 8}}, "VASP's_error_in_b_in_HSE06_percent": 0}}, "⁷⁵As": {"I": "3/2", "γ/2π_MHz/T": 7.315, "Q_barn": 0.314, "natural_abundance_percent": 100.0, "tests_on_radicals": {"with s-like spin": {"all_electron_a_in_HSE06_MHz": 1127, "VASP's_error_percent": {"HSE06": 2, "r²SCAN": -3, "PBEsol": 3}}, "with pure p spin": {"all_electron_a_in_HSE06_MHz": -25.0, "VASP's_error_percent": {"HSE06": 43, "r²SCAN": 218, "PBEsol": -30}}, "VASP's_error_in_b_in_HSE06_percent": 1}}, "⁶⁹Ga": {"I": "3/2", "γ/2π_MHz/T": 10.248, "Q_barn": 0.171, "natural_abundance_percent": 60.108, "tests_on_radicals": {"with s-like spin": {"all_electron_a_in_HSE06_MHz": 1783, "VASP's_error_percent": {"HSE06": 1, "r²SCAN": -4, "PBEsol": 1}}, "with pure p spin": {"all_electron_a_in_HSE06_MHz": -310, "VASP's_error_percent": {"HSE06": 6, "r²SCAN": 39, "PBEsol": 2}}, "VASP's_error_in_b_in_HSE06_percent": 3}}}, "about_the_shells": "No symmetry was imposed on the runs. The approximate point group has those of the crystal's operations that keep the nearby atoms within 0.07 Å (0.2 Å in a flexible network, if its bonds match), and the main spins and their couplings within 15%, in HSE06 or on a mesh if one was run. Spins and tensors are averaged over it, since the supercell and its k-point often have less symmetry than the defect. Where they split like nuclei by more than that, the group found is too low. A shell is the nuclei of one element that lie about as far from the defect's middle and whose principal values match within about 5% of the largest, by symmetry or by chance. Its values are their mean, and its place, neighbours and axis are those of one of them. Only the defect's own atoms, those with the most spin and the most strongly coupled are given, and none that lies nearly as close to the defect's image in the next cell. The values are for one frozen structure, whose spin can be gathered on fewer atoms than ESR finds. A real centre that hops or tunnels between like distortions shows their average, and one on another of the host's sites may differ.", "approximate_point_group": "Cs", "shells": [{"nucleus": "¹¹⁹Sn", "count": 1, "role": "the defect's own", "place_Å": "-1.38 1.38 -0.05", "from_the_nearest_atom_with_the_most_spin_Å": 5.93, "neighbours": "4 As at 2.58 to 2.61 Å", "spin_on_each_atom": {"HSE06": 0.008, "DD-PBE0": 0.008, "r²SCAN": 0.009, "PBEsol": 0.007, "PBEsol on the mesh": 0.009}, "spin_in_its_sphere_in_HSE06": {"s": 0.001, "p": 0.006}, "isotropic_a_MHz": {"PBEsol": -20.9, "PBEsol on the mesh": -12.7}, "axial_b_MHz": {"HSE06": -5.53, "DD-PBE0": -5.01, "r²SCAN": -5.34, "PBEsol": -4.3, "PBEsol on the mesh": -4.53}, "principal_values_in_HSE06_MHz": [-32.7, -16.4, -15.9], "axis_of_b_in_HSE06": "-0.53 0.53 0.67"}, {"nucleus": "⁷⁵As", "count": 1, "role": "the one with the most spin in HSE06", "caution": "Some of these results are doubtful; see the notes after them.", "place_Å": "2.72 -2.73 -1.27", "neighbours": "3 Ga at 2.44 to 2.46 Å", "spin_on_each_atom": {"HSE06": 0.406, "DD-PBE0": 0.324, "r²SCAN": 0.345, "PBEsol": 0.258, "PBEsol on the mesh": 0.232}, "spin_in_its_sphere_in_HSE06": {"s": 0.019, "p": 0.206}, "isotropic_a_MHz": {"HSE06": 182, "DD-PBE0": 137, "r²SCAN": 158, "PBEsol": 119, "PBEsol on the mesh": 103}, "axial_b_MHz": {"HSE06": 65.9, "DD-PBE0": 51.3, "r²SCAN": 55.8, "PBEsol": 39.5, "PBEsol on the mesh": 33.5}, "principal_values_in_HSE06_MHz": [314, 119, 114], "axis_of_b_in_HSE06": "-0.54 0.54 0.64", "quadrupole_coupling_eQVzz/h_MHz": {"HSE06": 69.8, "DD-PBE0": 39.6, "r²SCAN": 41.9, "PBEsol": 19.8, "PBEsol on the mesh": 6.28}, "η_in_HSE06": 0.06, "notes_on_the_results": {"caution": ["Between the one k-point and the mesh, PBEsol differs by over a third in this shell's quadrupole coupling, so every method is rough there."]}}, {"nucleus": "⁷⁵As", "count": 2, "caution": "Some of these results are doubtful; see the notes after them.", "place_Å": "0.11 -2.71 1.37", "from_the_nearest_atom_with_the_most_spin_Å": 3.71, "neighbours": "3 Ga at 2.44 to 2.46 Å", "spin_on_each_atom": {"HSE06": 0.337, "DD-PBE0": 0.28, "r²SCAN": 0.291, "PBEsol": 0.23, "PBEsol on the mesh": 0.204}, "spin_in_its_sphere_in_HSE06": {"s": 0.02, "p": 0.172}, "isotropic_a_MHz": {"HSE06": 200, "DD-PBE0": 157, "r²SCAN": 177, "PBEsol": 137, "PBEsol on the mesh": 117}, "axial_b_MHz": {"HSE06": 54.6, "DD-PBE0": 43.8, "r²SCAN": 46.7, "PBEsol": 34.7, "PBEsol on the mesh": 29.1}, "principal_values_in_HSE06_MHz": [309, 147, 143], "axis_of_b_in_HSE06": "0.64 0.57 -0.52", "quadrupole_coupling_eQVzz/h_MHz": {"HSE06": 50.0, "DD-PBE0": 30.1, "r²SCAN": 29.8, "PBEsol": 17.4, "PBEsol on the mesh": 4.02}, "η_in_HSE06": 0.3, "notes_on_the_results": {"caution": ["Between the one k-point and the mesh, PBEsol differs by over a third in this shell's quadrupole coupling, so every method is rough there."]}}, {"nucleus": "⁷⁵As", "count": 2, "place_Å": "5.61 -2.80 -4.19", "from_the_nearest_atom_with_the_most_spin_Å": 4.1, "neighbours": "4 Ga at 2.45 to 2.48 Å", "spin_on_each_atom": {"HSE06": 0.047, "DD-PBE0": 0.046, "r²SCAN": 0.047, "PBEsol": 0.043, "PBEsol on the mesh": 0.034}, "spin_in_its_sphere_in_HSE06": {"s": 0.001, "p": 0.028}, "isotropic_a_MHz": {"HSE06": 7.45, "DD-PBE0": 5.08, "r²SCAN": 9.88, "PBEsol": 6.12, "PBEsol on the mesh": 5.66}, "axial_b_MHz": {"HSE06": 9.43, "DD-PBE0": 8.99, "r²SCAN": 9.26, "PBEsol": 8.07, "PBEsol on the mesh": 5.97}, "principal_values_in_HSE06_MHz": [26.3, -2.21, -1.76], "axis_of_b_in_HSE06": "-0.64 0.35 0.69", "quadrupole_coupling_eQVzz/h_MHz": {"HSE06": 16.1, "DD-PBE0": 13.2, "r²SCAN": 13.6, "PBEsol": 10.0, "PBEsol on the mesh": 7.79}, "η_in_HSE06": 0.57}, {"nucleus": "⁶⁹Ga", "count": 1, "place_Å": "4.18 -4.18 0.03", "from_the_nearest_atom_with_the_most_spin_Å": 2.44, "neighbours": "4 As at 2.44 to 2.47 Å", "spin_on_each_atom": {"HSE06": 0.009, "DD-PBE0": 0.009, "r²SCAN": 0.007, "PBEsol": 0.009, "PBEsol on the mesh": 0.014}, "spin_in_its_sphere_in_HSE06": {"s": -0.003, "p": 0.001, "d": 0.007}, "isotropic_a_MHz": {"HSE06": -23.3, "DD-PBE0": -15.8, "r²SCAN": -17.4, "PBEsol": -9.45, "PBEsol on the mesh": -7.45}, "axial_b_MHz": {"HSE06": 1.35, "DD-PBE0": 1.08, "r²SCAN": 1.02, "PBEsol": 0.85, "PBEsol on the mesh": 1.64}, "principal_values_in_HSE06_MHz": [-25.4, -23.9, -20.6], "axis_of_b_in_HSE06": "0.65 -0.65 0.40"}, {"nucleus": "⁷⁵As", "count": 2, "place_Å": "-2.84 -5.61 1.46", "from_the_nearest_atom_with_the_most_spin_Å": 6.84, "neighbours": "4 Ga at 2.45 to 2.48 Å", "spin_on_each_atom": {"HSE06": 0.043, "DD-PBE0": 0.043, "r²SCAN": 0.043, "PBEsol": 0.04, "PBEsol on the mesh": 0.032}, "spin_in_its_sphere_in_HSE06": {"s": 0.001, "p": 0.026}, "isotropic_a_MHz": {"HSE06": 6.43, "DD-PBE0": 4.5, "r²SCAN": 9.07, "PBEsol": 5.62, "PBEsol on the mesh": 5.36}, "axial_b_MHz": {"HSE06": 8.72, "DD-PBE0": 8.35, "r²SCAN": 8.55, "PBEsol": 7.54, "PBEsol on the mesh": 5.59}, "principal_values_in_HSE06_MHz": [23.9, -2.49, -2.09], "axis_of_b_in_HSE06": "0.69 0.64 -0.34", "quadrupole_coupling_eQVzz/h_MHz": {"HSE06": 15.2, "DD-PBE0": 12.8, "r²SCAN": 13.1, "PBEsol": 9.95, "PBEsol on the mesh": 7.94}, "η_in_HSE06": 0.57}, {"nucleus": "⁶⁹Ga", "count": 2, "place_Å": "1.36 -4.18 2.85", "from_the_nearest_atom_with_the_most_spin_Å": 4.58, "neighbours": "4 As at 2.44 to 2.47 Å", "spin_on_each_atom": {"HSE06": 0.008, "DD-PBE0": 0.009, "r²SCAN": 0.007, "PBEsol": 0.01, "PBEsol on the mesh": 0.013}, "spin_in_its_sphere_in_HSE06": {"s": -0.003, "p": 0.001, "d": 0.006}, "isotropic_a_MHz": {"HSE06": -21.8, "DD-PBE0": -14.0, "r²SCAN": -15.8, "PBEsol": -7.54, "PBEsol on the mesh": -6.06}, "axial_b_MHz": {"HSE06": 1.21, "DD-PBE0": 1.1, "r²SCAN": 0.98, "PBEsol": 0.94, "PBEsol on the mesh": 1.61}, "principal_values_in_HSE06_MHz": [-23.7, -22.4, -19.4], "axis_of_b_in_HSE06": "-0.36 0.67 -0.65"}, {"nucleus": "⁷⁵As", "count": 2, "place_Å": "-2.85 -2.80 4.29", "from_the_nearest_atom_with_the_most_spin_Å": 7.87, "neighbours": "4 Ga at 2.45 to 2.47 Å", "spin_on_each_atom": {"HSE06": 0.041, "DD-PBE0": 0.041, "r²SCAN": 0.042, "PBEsol": 0.039, "PBEsol on the mesh": 0.031}, "spin_in_its_sphere_in_HSE06": {"s": 0.001, "p": 0.025}, "isotropic_a_MHz": {"HSE06": 4.98, "DD-PBE0": 3.23, "r²SCAN": 7.59, "PBEsol": 4.42, "PBEsol on the mesh": 4.24}, "axial_b_MHz": {"HSE06": 8.34, "DD-PBE0": 8.08, "r²SCAN": 8.25, "PBEsol": 7.33, "PBEsol on the mesh": 5.4}, "principal_values_in_HSE06_MHz": [21.7, -3.56, -3.16], "axis_of_b_in_HSE06": "0.69 0.36 -0.63", "quadrupole_coupling_eQVzz/h_MHz": {"HSE06": 16.6, "DD-PBE0": 14.2, "r²SCAN": 14.5, "PBEsol": 11.1, "PBEsol on the mesh": 9.03}, "η_in_HSE06": 0.41}], "agreement_between_methods": {"about": "Each is against HSE06. The overlap is 1 − Σ|s − s′|/Σ(|s| + |s′|) over all atoms, and is 1 where their spins are the same. The counts and the mean are over the shells above that have a principal value of 5 MHz or more in HSE06, and the mean is of the changes' sizes, in the principal value whose axis lies nearest to that of HSE06's largest.", "DD-PBE0": {"overlap_of_the_atoms'_spins": 0.9, "shells_with_the_same_sign_of_a": "8 of 8", "same_strongest_shell": false, "mean_change_in_the_largest_principal_value_percent": 20}, "r²SCAN": {"overlap_of_the_atoms'_spins": 0.92, "shells_with_the_same_sign_of_a": "8 of 8", "same_strongest_shell": false, "mean_change_in_the_largest_principal_value_percent": 15}, "PBEsol": {"overlap_of_the_atoms'_spins": 0.81, "shells_with_the_same_sign_of_a": "8 of 8", "same_strongest_shell": false, "mean_change_in_the_largest_principal_value_percent": 30}}, "host_crystal": {"space_group": "F-43m", "primitive_cell_Å": ["2.8340 -2.8341 0.0000", "-2.8340 0.0000 -2.8340", "2.8340 2.8341 0.0000"], "supercell_matrix": [[3, 6, 3], [3, 0, 3], [3, 0, -3]], "nearest_image_Å": 17}, "run_times": ["a rough start in PBEsol or PBEsol+U, an HSE06 relaxation, and the couplings in HSE06 and then in the three other methods, and in PBEsol on a mesh, in VASP (215 atoms): 9,595 s on 32 vCPUs (AMD EPYC)."]}